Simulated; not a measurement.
{"series": "H at one In vacancy (at In12, a vacancy of In) in a stack of amorphous HfO₂ on amorphous In₂O₃, by the number of passivating atoms", "what_changes": "the number of passivating atoms", "about": "These values are gathered from the members' own records, and the series may have further members that aren't given here. A pair of members is compared in the methods that have both. The methods disagree on it if two put it in opposite orders, each by more than any stated margin, and it's otherwise too close to tell if one is within that margin. Signs are counted likewise. A percentage is null where the mean size is within the margin. Agreement between methods doesn't show that they're right.", "quantities": [{"quantity": "the binding energy against the free atoms or radicals, in eV, with the Fermi level at mid-gap in amorphous In₂O₃", "methods_and_checks": ["Plane-wave PAW DFT, with waves that fade out about a cutoff of 510 eV and end at 561, the one k-point (¼, ¼, ¼) and 0.01 eV of Gaussian smearing. The meta-GGA r²SCAN and the screened hybrid HSE06 each relaxed all the atoms, at a fixed lattice. The learned potential PET-MAD proposed the forms. Each defect is in its lowest held charge, and a group such as OH is whole unless a note says otherwise. A layer's band edges are calculated apart, in the same functional on a k-mesh, and lined up by the potential at its inner atoms. They are the bulk material's, and lack a thin layer's confinement, though a monolayer's are those of the lone sheet. A crystal's have r²SCAN's shift from spin–orbit coupling, which nothing else has, and a glass's lie in the tails of its bands. Against 10 measured activation energies of H₂'s reaction with dangling bonds and of the H's loss, with zero-point terms, HSE06 was 0.35 eV off on average (16% of their size). That missed our marks, but beat predicting no change between like cases. The others' mean misses were: HISS 0.36 eV (17%), r²SCAN 0.39 eV (18%). At the Si and Ge of a channel, its barriers counted from H₂ in the gas were on average 0.33 eV too low (21%), and its energies to free an H atom 0.48 eV too high (18%). Some of the measured barriers count from H₂ dissolved in the oxide, which could move that first error by 0.1 eV (6%) either way. Those are all in Si, SiGe, SiC or SiO₂, and no other material's, passivant's or step's energy was checked. r²SCAN's anharmonic X–H stretches were on average 2.6% from 12 measured ones, some of them on free surfaces. That failed our check, as it did no better between like cases than predicting no change. Against 10 measured levels of dangling bonds at Si and SiC under SiO₂, HSE06 was 0.58 eV off on average (28% of the gap). That failed our check, as it did no better between like cases than predicting no change. On Si its +1/0 levels were on average 0.31 eV too low (28%), and its 0/−1 levels 0.13 eV too high (12%). On SiC those of a C adatom over a second-layer C, which may not be the measured centre, were 2.01 eV too high (62%). Against 46 measured levels of main-group defects in bulk crystals, placed in the middle of such stacks' channels, HSE06 gave a value for 43, and was 0.13 eV off on average (7% of the gap). That missed our marks, but beat predicting no change between like cases. Against 24 measured levels of transition metals placed likewise, HSE06 was 0.18 eV off on average (13% of the gap). That passed our check. Against 9 measured levels in insulators, which are less surely assigned, HSE06 gave a value for 7, and was 0.54 eV off on average (8% of the insulator's calculated gap), mostly too low. That missed our marks, but beat predicting no change between like cases. Against 36 measured valence offsets at insulators, HSE06 was 0.73 eV off on average (36% of their size), mostly too low. That missed our marks, but beat predicting no change between like cases. HSE06's isotropic hyperfine couplings were a median of 22% from 9 measured ones. That missed our marks, but beat predicting no change between like cases."], "members": [{"member": "H", "note": "At mid-gap HSE06 has the charge +1 when bare, and −1 with the passivant. Bare: In HSE06 these atoms have left their sites in the clean stack, by up to 2.8 Å: in charge +3, O111; in charge +2 and +1, In5, In51 and O121; in charge 0 and −1, In5, In51 and O61; in charge −2 and −3, In5. The energies and levels of such a charge include that rearrangement. Bare: In charge −2 the atoms ended in different forms in HSE06 and r²SCAN, so part of their difference is one of structure. Bare: In HSE06's charge +2, +1, 0, −1, −2 and −3 the stack has rebonded well beyond the defect, and an atom over 5 Å away has moved by over 1 Å. Its energy and levels include that rearrangement. With the passivant: In HSE06 these atoms have left their sites in the clean stack, by up to 3.4 Å: in charge +4, O111; in charge +3, +2 and +1, In5, In51, O121 and O239; in charge 0, In5, O209, O213 and O220; in charge −1 and −2, In5, In51, O209, O213 and O220. The energies and levels of such a charge include that rearrangement. With the passivant: In charge +4 and 0 the atoms ended in different forms in HSE06 and r²SCAN, so part of their difference is one of structure. With the passivant: In HSE06's charge +3, +2, +1, 0, −1 and −2 the stack has rebonded well beyond the defect, and an atom over 5 Å away has moved by over 1 Å. Its energy and levels include that rearrangement. "}, {"member": "2 H", "note": "At mid-gap HSE06 has the charge +1 when bare, and +1 with the passivant. Bare: In HSE06 these atoms have left their sites in the clean stack, by up to 2.8 Å: in charge +3, O111; in charge +2 and +1, In5, In51 and O121; in charge 0 and −1, In5, In51 and O61; in charge −2 and −3, In5. The energies and levels of such a charge include that rearrangement. Bare: In charge −2 the atoms ended in different forms in HSE06 and r²SCAN, so part of their difference is one of structure. Bare: In HSE06's charge +2, +1, 0, −1, −2 and −3 the stack has rebonded well beyond the defect, and an atom over 5 Å away has moved by over 1 Å. Its energy and levels include that rearrangement. With the passivant: In HSE06 these atoms have left their sites in the clean stack, by up to 2.8 Å: in charge +5, O111; in charge +4, In5, In51 and O121; in charge +3, In5, In44 and O61; in charge +1, In5, In44, In51 and O61; in charge 0, In5. The energies and levels of such a charge include that rearrangement. With the passivant: In charge +3 and −1 the atoms ended in different forms in HSE06 and r²SCAN, so part of their difference is one of structure. With the passivant: In HSE06's charge +4, +3 and +1 the stack has rebonded well beyond the defect, and an atom over 5 Å away has moved by over 1 Å. Its energy and levels include that rearrangement. ", "HSE06": 9.1, "HISS": 9.28, "r²SCAN": 9.3}, {"member": "3 H", "note": "At mid-gap HSE06 has the charge +1 when bare, and +6 with the passivant. Bare: In HSE06 these atoms have left their sites in the clean stack, by up to 2.8 Å: in charge +3, O111; in charge +2 and +1, In5, In51 and O121; in charge 0 and −1, In5, In51 and O61; in charge −2 and −3, In5. The energies and levels of such a charge include that rearrangement. Bare: In charge −2 the atoms ended in different forms in HSE06 and r²SCAN, so part of their difference is one of structure. Bare: In HSE06's charge +2, +1, 0, −1, −2 and −3 the stack has rebonded well beyond the defect, and an atom over 5 Å away has moved by over 1 Å. Its energy and levels include that rearrangement. With the passivant: In HSE06 these atoms have left their sites in the clean stack, by up to 2.8 Å: in charge +6, O111 and O223; in charge +4, In5, In51 and O121. The energies and levels of such a charge include that rearrangement. With the passivant: In charge +4 the atoms ended in different forms in HSE06 and r²SCAN, so part of their difference is one of structure. With the passivant: In HSE06's charge +4 the stack has rebonded well beyond the defect, and an atom over 5 Å away has moved by over 1 Å. Its energy and levels include that rearrangement. With the passivant: In HSE06 the far atoms' potential fits the model of charge +6 poorly, so its correction is less sure.", "HSE06": 13.2, "HISS": 13.62, "r²SCAN": 13.09}]}, {"quantity": "the energy that passivation takes up, in eV, with atoms exchanged with their elements and the Fermi level at mid-gap in amorphous In₂O₃"}, {"quantity": "the level +4/+3 with the passivant, in eV over the valence edge of amorphous In₂O₃"}, {"quantity": "the level +3/+2 with the passivant, in eV over the valence edge of amorphous In₂O₃"}, {"quantity": "the level +2/+1 with the passivant, in eV over the valence edge of amorphous In₂O₃"}, {"quantity": "the level +1/0 with the passivant, in eV over the valence edge of amorphous In₂O₃"}, {"quantity": "the level 0/−1 with the passivant, in eV over the valence edge of amorphous In₂O₃"}]}